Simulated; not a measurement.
{"subject": "A step of wet etching: the Zr–O bond of Zr(OH)₂F–OZr(OH)₃, attacked in water by HF, with 3 further water molecules", "context": "The cluster is a free molecule that stands for one site of ZrO₂, with no lattice to hold it. A metal starts with at most four neighbours here, fewer than it has in many solids, and so may react far more easily than its film. Its levels include its uptake of water, which is taken to be fast, so they aren't like for like with a nonmetal's. It can take up only the case's own few waters, which it shares with any second metal, so it may still have too few. The etchant is met in dilute HF. Clusters and etchants are crossed systematically, so this needn't be a workable etch, and one step's rate isn't a film's etch rate.", "cluster_smiles": "[OH][Zr]([OH])([OH])[O:2][Zr:1]([OH])([OH])[F]", "etchant_smiles": "[FH:3]", "numbered_atoms": "1 is the centre, 2 leaves it, and 3 or an atom like it attacks. Protons on N, O, S and halogens are free to move, so the names are of the starting forms.", "total_charge": 0, "method": {"search": "A learned potential (OrbMol-v2), with a correction for the solvent that we fitted to DFT, searched at random for the complexes, intermediates and saddles, with protons passing directly or by way of the other molecules. It kept only paths on which the named etchant breaks the named bond, though a water may bind the centre too, and which leave the cluster's other bonds whole. So an attack by another of the molecules, on another bond or on a capping group may be faster. It also left out structures with a further bridge to a metal, which can be much lower. Most of that search ran on a quicker network that we taught to copy the potential, which then refined the lowest. A second search tried more of the waters on each metal, and other ways of sharing them and their protons, at the minima and saddles of the likelier paths, and a third did so again at those that then seemed to decide the barrier. DFT converged those that seemed clearly lower, and ωB97M-V chose among them. B3LYP-D4 binds each of a metal's ligands about 10 kJ/mol more weakly than ωB97M-V. That, and its liking for H₃O⁺, were then allowed for in choosing those forms, the paths and the side wells. All structures are closed shells, so no path by way of radicals, or of the solid's own electrons and holes, was searched.", "structures_and_vibrations": "B3LYP-D4 in PySCF, in a C-PCM continuum of water with SMD's radii (but at least 2 Å for metals), then converged the lowest candidates, followed each saddle downhill to both its ends by relaxations in short steps, and gave the vibrations, by differences of its forces. Its basis is def2-SVP on H to F, and def2-TZVP on heavier atoms without the main groups' f functions, with diffuse functions on N, chalcogens and halogens. Every structure, vibration and energy here is from DFT or beyond. ", "energies": "Final energies are single points by PySCF, in the def2-TZVPD basis with density fitting, in SMD's continuum of water at 25 °C, with SMD18's radii for Br and I and at least 2 Å for each metal. Elements past Kr have def2's scalar-relativistic core potentials, and there is no other relativity, no spin–orbit coupling and no counterpoise correction. The second continuum is C-PCM, with 1.2 times the van der Waals radii (1.32 Å for H, and at least 2.4 Å for metals) and no surface tensions. The values in a vacuum are on the same structures. There most ions with two or more negative charges don't bind their last electrons, which only the basis holds in. CCSD(T) is a composite estimate of its basis limit in a vacuum, with ωB97M-V's solvation energy added: Hartree–Fock in quadruple zeta, MP2's correlation extrapolated from triple and quadruple zeta (both by PySCF), and Psi4's DLPNO-CCSD(T) less its local MP2 in triple zeta, with its normal cut-offs, but for a tight one on pairs and looser ones on triples. The bases are jun-cc-pV(n+d)Z for H, B to F and Al to Cl, cc-pwCVnZ for the d block, and aug-cc-pwCVnZ less its highest diffuse shell for the heavier p block, with core potentials from Cu on. The d block's outer cores and the heavier p block's d shells are correlated, and other cores are frozen. On 14 small reactions of ours, the local approximation was 0.014 eV (0.6% of their mean size) from canonical CCSD(T) on average, and at most 0.04 eV (3%), and bound every complex a little too weakly.", "charges_and_bond_orders": "Charges, Wiberg's bond orders (both in intrinsic atomic orbitals) and frontier levels are ωB97M-V's in SMD. Atoms are numbered by their lines in that point's own structure, and angles are in degrees.", "free_energies": "A free energy adds to each method's energy the zero-point and thermal terms of a rigid rotor and harmonic oscillator, with Grimme's free-rotor entropy for soft modes, at 1 mol/L. Each state is the lowest arrangement that was found for it, with no symmetry number or entropy of conformers, so values are for one bond. Changes of conformer and of hydrogen bonds, the moves of protons away from an intermediate's centre or within the reactants' and products' complexes, and a metal's uptake of water are all taken to be fast.", "barriers_and_rates": "The barrier is the largest rise in free energy along the path, from the separate reactants, their complex, or any intermediate that is reached before that rise's top. B3LYP-D4, with estimated thermal terms, judges which minima off the path are so reached. But where such a minimum seemed deep enough to raise the barrier, and its way in lay within about 30 kJ/mol of that top, ωB97M-V at 25 °C settles it for all methods. Every method's barrier is along the path that is lowest by ωB97M-V, which needn't be its own lowest. Rates are Eyring's, with no tunnelling or recrossing. The continuum is that of pure water at 25 °C at every temperature, which is a rough stand-in for a hot or concentrated bath, and its own entropy is counted in the energy. Bringing molecules together costs a gas's entropy here, so a barrier from the separate reactants probably grows too fast with temperature, by roughly 15 kJ/mol in 100 K, and these rates give no reliable activation energy."}, "known_errors": "These calculations missed their check against measurements, in every method. On 31 measured rates of molecules in water, ωB97M-V's barriers are 13 kJ/mol (17%) off on average, which is over a hundredfold in rate. It orders 49 of 53 clearly different pairs of molecules' rates rightly, but its differences are about as far off as the measured ones are large. Against 19 etch rates of Si, Ge and their compounds, each taken as one site's barrier, it's 27 kJ/mol (30%) off, and orders only 16 of 21 clear pairs rightly, so it doesn't predict selectivities. Its 22 activation energies are 30 kJ/mol (51%) too low on average. No molecule tested an oxidation, fluoride's attack on Si, or any bond of Si or Ge but Si–O, and nothing tested HfO₂, ZrO₂, a low-k film or any III–V compound but AlN. For metals, ωB97M-V's barriers are 15 kJ/mol (29%) too low on average for eight exchanges on dissolved Al and Ga. Against nine etch rates of metals' oxides they are 44 (54%) too low, and order only 8 of 14 clear pairs rightly. In our own tests, three new searches in place of the one, with an earlier and less thorough way of following them up, moved 102 barriers by 4 kJ/mol (6%) on average, 13 of them by over 10, and by at most 26. Converging and vibrating the structures again in a triple-zeta basis on every atom moved 21 smaller cases' barriers by 1.2 kJ/mol (1.4%) on average, and by at most 4. The forces leave out the grid's response. Adding it, on a finer grid, moved 34 structures' free energies by 0.3 kJ/mol on average (0.4% of a typical barrier), and by at most 3.", "separate_reactants": {"about": "The zero of every level is the cluster alone at 1 mol/L, and the etchant together with its waters at 1 mol/L, each in the continuum. Its metal has taken up no more water there, so the other levels include any that it then binds.", "cluster": {"centre": "Zr6", "centre's_charge": 1.89, "centre's_neighbours": [{"atoms": "Zr6–O5", "group": "O(Zr), which leaves", "length_ang": 1.962, "bond_order": 0.92, "charge": -0.83, "hydrogen_bonds_accepted": 0}, {"atoms": "Zr6–O7", "group": "OH", "length_ang": 1.972, "bond_order": 0.91, "charge": -0.87, "hydrogen_bonds_accepted": 0, "angle_from_the_leaving_atom": 101}, {"atoms": "Zr6–O8", "group": "OH", "length_ang": 1.987, "bond_order": 0.87, "charge": -0.87, "hydrogen_bonds_accepted": 0, "angle_from_the_leaving_atom": 110}, {"atoms": "Zr6–F9", "group": "F", "length_ang": 1.979, "bond_order": 0.69, "charge": -0.58, "hydrogen_bonds_accepted": 0, "angle_from_the_leaving_atom": 112}], "highest_filled_eV": -11.0, "lowest_empty_eV": 0.505, "imaginary_modes_counted_as_real_per_cm": ["44i"]}, "etchant_with_its_waters": {"molecules": "HF + 3 H₂O", "highest_filled_eV": -11.694}}, "mechanism": "binding first: the metal takes a new group, beside its waters or in place of one, and the bond breaks afterwards", "lowest_path_found": [{"point": "the reactants' complex", "molecules": "Zr₂H₁₂O₉F⁺ + F⁻", "free_energy_at_25_C_kJ_per_mol": {"ωB97M-V": -73.8, "PBE0-D3(BJ)": -51.0, "r²SCAN-D4": -69.4, "LC-ωPBE-D3(BJ)": -70.2, "ωB97M-V in C-PCM": -91.9}, "energy_without_thermal_terms_by_ωB97M-V_kJ_per_mol": -153.6, "centre": "Zr6", "centre's_charge": 1.78, "centre's_neighbours": [{"atoms": "Zr6–O5", "group": "OH(Zr), which leaves", "length_ang": 2.235, "bond_order": 0.39, "charge": -0.81, "hydrogen_bonds_accepted": 0}, {"atoms": "Zr6–O7", "group": "OH", "length_ang": 1.978, "bond_order": 0.94, "charge": -0.84, "hydrogen_bonds_accepted": 0, "angle_from_the_leaving_atom": 85}, {"atoms": "Zr6–O8", "group": "OH₂", "length_ang": 2.297, "bond_order": 0.33, "charge": -0.73, "hydrogen_bonds_accepted": 0, "angle_from_the_leaving_atom": 80}, {"atoms": "Zr6–F9", "group": "F", "length_ang": 1.993, "bond_order": 0.68, "charge": -0.58, "hydrogen_bonds_accepted": 0, "angle_from_the_leaving_atom": 167}, {"atoms": "Zr6–O11", "group": "OH", "length_ang": 1.991, "bond_order": 0.89, "charge": -0.84, "hydrogen_bonds_accepted": 0, "angle_from_the_leaving_atom": 94}, {"atoms": "Zr6–O12", "group": "OH₂", "length_ang": 2.3, "bond_order": 0.33, "charge": -0.74, "hydrogen_bonds_accepted": 0, "angle_from_the_leaving_atom": 83}]}, {"point": "saddle 1", "what": "Between the two ends of its descents, Zr6–F10 forms.", "unstable_mode_per_cm": "85i", "that_mode_mostly_changes": ["Zr6–F10"], "free_energy_at_25_C_kJ_per_mol": {"ωB97M-V": -58.3, "PBE0-D3(BJ)": -36.8, "r²SCAN-D4": -57.2, "LC-ωPBE-D3(BJ)": -54.1, "ωB97M-V in C-PCM": -96.1}, "energy_without_thermal_terms_by_ωB97M-V_kJ_per_mol": -131.0, "centre": "Zr6", "centre's_charge": 1.8, "centre's_neighbours": [{"atoms": "Zr6–O5", "group": "O(Zr), which leaves", "length_ang": 1.961, "bond_order": 0.93, "charge": -0.81, "hydrogen_bonds_accepted": 0}, {"atoms": "Zr6–O7", "group": "OH", "length_ang": 2.067, "bond_order": 0.67, "charge": -0.85, "hydrogen_bonds_accepted": 1, "angle_from_the_leaving_atom": 94}, {"atoms": "Zr6–O8", "group": "OH", "length_ang": 1.991, "bond_order": 0.89, "charge": -0.85, "hydrogen_bonds_accepted": 0, "angle_from_the_leaving_atom": 108}, {"atoms": "Zr6–F9", "group": "F", "length_ang": 2.014, "bond_order": 0.64, "charge": -0.6, "hydrogen_bonds_accepted": 0, "angle_from_the_leaving_atom": 98}, {"atoms": "Zr6–F10", "group": "F", "length_ang": 3.096, "bond_order": 0.06, "charge": -0.7, "hydrogen_bonds_accepted": 2, "angle_from_the_leaving_atom": 81}, {"atoms": "Zr6–O11", "group": "OH₂", "length_ang": 2.286, "bond_order": 0.33, "charge": -0.75, "hydrogen_bonds_accepted": 0, "angle_from_the_leaving_atom": 132}]}, {"point": "intermediate 1", "what": "an intermediate with the bond whole, and a new group other than water on the metal", "molecules": "Zr₂H₁₂O₉F₂", "free_energy_at_25_C_kJ_per_mol": {"ωB97M-V": -130.2, "PBE0-D3(BJ)": -98.2, "r²SCAN-D4": -121.8, "LC-ωPBE-D3(BJ)": -122.9, "ωB97M-V in C-PCM": -181.2}, "energy_without_thermal_terms_by_ωB97M-V_kJ_per_mol": -202.2, "centre": "Zr6", "centre's_charge": 1.77, "centre's_neighbours": [{"atoms": "Zr6–O5", "group": "O(Zr), which leaves", "length_ang": 2.0, "bond_order": 0.83, "charge": -0.84, "hydrogen_bonds_accepted": 0}, {"atoms": "Zr6–O7", "group": "OH₂", "length_ang": 2.329, "bond_order": 0.3, "charge": -0.74, "hydrogen_bonds_accepted": 0, "angle_from_the_leaving_atom": 83}, {"atoms": "Zr6–O8", "group": "OH", "length_ang": 2.007, "bond_order": 0.84, "charge": -0.87, "hydrogen_bonds_accepted": 0, "angle_from_the_leaving_atom": 100}, {"atoms": "Zr6–F9", "group": "F", "length_ang": 2.035, "bond_order": 0.58, "charge": -0.63, "hydrogen_bonds_accepted": 0, "angle_from_the_leaving_atom": 158}, {"atoms": "Zr6–F10", "group": "F", "length_ang": 2.001, "bond_order": 0.66, "charge": -0.59, "hydrogen_bonds_accepted": 0, "angle_from_the_leaving_atom": 99}, {"atoms": "Zr6–O11", "group": "OH₂", "length_ang": 2.286, "bond_order": 0.33, "charge": -0.74, "hydrogen_bonds_accepted": 0, "angle_from_the_leaving_atom": 85}]}, {"point": "saddle 2", "what": "Between the two ends of its descents, H19 moves from O1 to O13 and H20 moves from O13 to O5.", "unstable_mode_per_cm": "686i", "that_mode_mostly_changes": ["O5–H20", "O1–H19", "O13–H20", "O13–H19"], "free_energy_at_25_C_kJ_per_mol": {"ωB97M-V": -70.6, "PBE0-D3(BJ)": -54.9, "r²SCAN-D4": -77.3, "LC-ωPBE-D3(BJ)": -72.0, "ωB97M-V in C-PCM": -117.0}, "energy_without_thermal_terms_by_ωB97M-V_kJ_per_mol": -134.7, "centre": "Zr6", "centre's_charge": 1.79, "centre's_neighbours": [{"atoms": "Zr6–O5", "group": "O(Zr), which leaves", "length_ang": 2.023, "bond_order": 0.75, "charge": -0.88, "hydrogen_bonds_accepted": 1}, {"atoms": "Zr6–O4", "group": "OH₂", "length_ang": 2.317, "bond_order": 0.3, "charge": -0.74, "hydrogen_bonds_accepted": 0, "angle_from_the_leaving_atom": 83}, {"atoms": "Zr6–O7", "group": "OH₂", "length_ang": 2.282, "bond_order": 0.33, "charge": -0.73, "hydrogen_bonds_accepted": 0, "angle_from_the_leaving_atom": 85}, {"atoms": "Zr6–F9", "group": "F", "length_ang": 1.997, "bond_order": 0.67, "charge": -0.59, "hydrogen_bonds_accepted": 0, "angle_from_the_leaving_atom": 98}, {"atoms": "Zr6–F10", "group": "F", "length_ang": 2.027, "bond_order": 0.61, "charge": -0.62, "hydrogen_bonds_accepted": 0, "angle_from_the_leaving_atom": 159}, {"atoms": "Zr6–O11", "group": "OH", "length_ang": 1.999, "bond_order": 0.86, "charge": -0.86, "hydrogen_bonds_accepted": 0, "angle_from_the_leaving_atom": 98}], "other_changing_bonds": [{"atoms": "O1–H19", "length_ang": 1.339, "bond_order": 0.31}, {"atoms": "O5–H20", "length_ang": 1.355, "bond_order": 0.29}, {"atoms": "O13–H19", "length_ang": 1.109, "bond_order": 0.52}, {"atoms": "O13–H20", "length_ang": 1.108, "bond_order": 0.53}]}, {"point": "intermediate 2", "what": "an intermediate with the bond whole, and a new group other than water on the metal", "molecules": "Zr₂H₁₂O₉F₂", "free_energy_at_25_C_kJ_per_mol": {"ωB97M-V": -135.1, "PBE0-D3(BJ)": -100.9, "r²SCAN-D4": -122.4, "LC-ωPBE-D3(BJ)": -130.3, "ωB97M-V in C-PCM": -183.3}, "energy_without_thermal_terms_by_ωB97M-V_kJ_per_mol": -199.7, "centre": "Zr6", "centre's_charge": 1.81, "centre's_neighbours": [{"atoms": "Zr6–O5", "group": "OH(Zr), which leaves", "length_ang": 2.178, "bond_order": 0.45, "charge": -0.83, "hydrogen_bonds_accepted": 0}, {"atoms": "Zr6–O7", "group": "OH₂", "length_ang": 2.327, "bond_order": 0.29, "charge": -0.74, "hydrogen_bonds_accepted": 0, "angle_from_the_leaving_atom": 83}, {"atoms": "Zr6–O8", "group": "OH", "length_ang": 2.079, "bond_order": 0.64, "charge": -0.86, "hydrogen_bonds_accepted": 1, "angle_from_the_leaving_atom": 86}, {"atoms": "Zr6–F9", "group": "F", "length_ang": 2.02, "bond_order": 0.62, "charge": -0.61, "hydrogen_bonds_accepted": 0, "angle_from_the_leaving_atom": 90}, {"atoms": "Zr6–F10", "group": "F", "length_ang": 2.008, "bond_order": 0.65, "charge": -0.6, "hydrogen_bonds_accepted": 0, "angle_from_the_leaving_atom": 167}, {"atoms": "Zr6–O11", "group": "OH", "length_ang": 2.001, "bond_order": 0.86, "charge": -0.86, "hydrogen_bonds_accepted": 0, "angle_from_the_leaving_atom": 94}]}, {"point": "saddle 3", "what": "Between the two ends of its descents, Zr6–O5 breaks.", "unstable_mode_per_cm": "62i", "that_mode_mostly_changes": ["O5–Zr6"], "free_energy_at_25_C_kJ_per_mol": {"ωB97M-V": -84.7, "PBE0-D3(BJ)": -57.9, "r²SCAN-D4": -78.6, "LC-ωPBE-D3(BJ)": -80.7, "ωB97M-V in C-PCM": -122.9}, "energy_without_thermal_terms_by_ωB97M-V_kJ_per_mol": -147.4, "centre": "Zr6", "centre's_charge": 1.85, "centre's_neighbours": [{"atoms": "Zr6–O5", "group": "OH(Zr), which leaves", "length_ang": 3.222, "bond_order": 0.05, "charge": -0.84, "hydrogen_bonds_accepted": 0}, {"atoms": "Zr6–O7", "group": "OH", "length_ang": 2.07, "bond_order": 0.65, "charge": -0.86, "hydrogen_bonds_accepted": 1, "angle_from_the_leaving_atom": 77}, {"atoms": "Zr6–O8", "group": "OH", "length_ang": 1.983, "bond_order": 0.9, "charge": -0.84, "hydrogen_bonds_accepted": 0, "angle_from_the_leaving_atom": 170}, {"atoms": "Zr6–F9", "group": "F", "length_ang": 2.015, "bond_order": 0.61, "charge": -0.6, "hydrogen_bonds_accepted": 1, "angle_from_the_leaving_atom": 59}, {"atoms": "Zr6–F10", "group": "F", "length_ang": 2.018, "bond_order": 0.63, "charge": -0.61, "hydrogen_bonds_accepted": 0, "angle_from_the_leaving_atom": 79}, {"atoms": "Zr6–O11", "group": "OH", "length_ang": 2.087, "bond_order": 0.62, "charge": -0.86, "hydrogen_bonds_accepted": 1, "angle_from_the_leaving_atom": 86}], "other_imaginary_modes_counted_as_real_per_cm": ["4i"]}, {"point": "the products' complex", "molecules": "ZrH₆O₄F₂ + ZrH₆O₅", "free_energy_at_25_C_kJ_per_mol": {"ωB97M-V": -98.3, "PBE0-D3(BJ)": -75.1, "r²SCAN-D4": -92.7, "LC-ωPBE-D3(BJ)": -96.8, "ωB97M-V in C-PCM": -143.0}, "energy_without_thermal_terms_by_ωB97M-V_kJ_per_mol": -162.0, "centre": "Zr6", "centre's_charge": 1.8, "centre's_neighbours": [{"atoms": "Zr6–O5", "group": "OH(Zr), which leaves", "length_ang": 4.366, "bond_order": 0, "charge": -0.84, "hydrogen_bonds_accepted": 1}, {"atoms": "Zr6–O7", "group": "OH", "length_ang": 1.986, "bond_order": 0.89, "charge": -0.84, "hydrogen_bonds_accepted": 0}, {"atoms": "Zr6–O8", "group": "OH₂", "length_ang": 2.257, "bond_order": 0.36, "charge": -0.72, "hydrogen_bonds_accepted": 0}, {"atoms": "Zr6–F9", "group": "F", "length_ang": 2.019, "bond_order": 0.62, "charge": -0.61, "hydrogen_bonds_accepted": 0}, {"atoms": "Zr6–F10", "group": "F", "length_ang": 1.991, "bond_order": 0.68, "charge": -0.58, "hydrogen_bonds_accepted": 0}, {"atoms": "Zr6–O11", "group": "OH", "length_ang": 2.08, "bond_order": 0.63, "charge": -0.86, "hydrogen_bonds_accepted": 1}, {"atoms": "Zr6–O12", "group": "OH₂", "length_ang": 2.252, "bond_order": 0.36, "charge": -0.73, "hydrogen_bonds_accepted": 0}]}], "barrier": {"at_25_C_kJ_per_mol": {"ωB97M-V": 59.6, "PBE0-D3(BJ)": 43.2, "r²SCAN-D4": 44.5, "LC-ωPBE-D3(BJ)": 50.9, "ωB97M-V in C-PCM": 64.1}, "range_over_the_methods_kJ_per_mol": 20.9, "that_range_as_percent_of_ωB97M-V's_barrier": 35, "by_ωB97M-V_it_runs": "from intermediate 1 to saddle 2", "its_parts_by_ωB97M-V_kJ_per_mol": {"energy_in_a_vacuum": -7.4, "the_continuum": 74.9, "zero_point_energy": -12.2, "thermal_enthalpy": -5.4, "minus_T_times_entropy": 9.8}, "the_same_rise_by_the_structures'_B3LYP-D4_kJ_per_mol": 43.3}, "rates": [{"celsius": 25, "barrier_by_ωB97M-V_kJ_per_mol": 59.6, "log10_of_the_rate_per_second_with_1_mol_per_L_of_etchant": {"ωB97M-V": 2.4, "PBE0-D3(BJ)": 5.2, "r²SCAN-D4": 5.0, "LC-ωPBE-D3(BJ)": 3.9, "ωB97M-V in C-PCM": 1.6}}, {"celsius": 80, "barrier_by_ωB97M-V_kJ_per_mol": 61.6, "log10_of_the_rate_per_second_with_1_mol_per_L_of_etchant": {"ωB97M-V": 3.7, "PBE0-D3(BJ)": 6.2, "r²SCAN-D4": 6.0, "LC-ωPBE-D3(BJ)": 5.0, "ωB97M-V in C-PCM": 3.1}}], "another_path": {"mechanism": "binding first: the metal takes a new group, beside its waters or in place of one, and the bond breaks afterwards", "points": ["the reactants' complex", {"point": "saddle 4", "what": "Between the two ends of its descents, Zr6–F10 forms.", "unstable_mode_per_cm": "98i", "that_mode_mostly_changes": ["Zr6–F10"], "free_energy_at_25_C_kJ_per_mol": {"ωB97M-V": -57.6, "PBE0-D3(BJ)": -31.9, "r²SCAN-D4": -53.7, "LC-ωPBE-D3(BJ)": -53.8, "ωB97M-V in C-PCM": -80.4}, "energy_without_thermal_terms_by_ωB97M-V_kJ_per_mol": -134.1, "centre": "Zr6", "centre's_charge": 1.84, "centre's_neighbours": [{"atoms": "Zr6–O5", "group": "OH(Zr), which leaves", "length_ang": 2.113, "bond_order": 0.54, "charge": -0.81, "hydrogen_bonds_accepted": 0}, {"atoms": "Zr6–O7", "group": "OH₂", "length_ang": 2.267, "bond_order": 0.34, "charge": -0.72, "hydrogen_bonds_accepted": 0, "angle_from_the_leaving_atom": 77}, {"atoms": "Zr6–O8", "group": "OH", "length_ang": 1.982, "bond_order": 0.91, "charge": -0.86, "hydrogen_bonds_accepted": 0, "angle_from_the_leaving_atom": 129}, {"atoms": "Zr6–F9", "group": "F", "length_ang": 1.992, "bond_order": 0.68, "charge": -0.58, "hydrogen_bonds_accepted": 0, "angle_from_the_leaving_atom": 88}, {"atoms": "Zr6–F10", "group": "F", "length_ang": 3.027, "bond_order": 0.07, "charge": -0.69, "hydrogen_bonds_accepted": 3, "angle_from_the_leaving_atom": 73}, {"atoms": "Zr6–O11", "group": "OH", "length_ang": 1.973, "bond_order": 0.94, "charge": -0.82, "hydrogen_bonds_accepted": 0, "angle_from_the_leaving_atom": 125}]}, "intermediate 2", "saddle 3", "the products' complex"], "barrier_at_25_C_kJ_per_mol": {"ωB97M-V": 50.5, "PBE0-D3(BJ)": 43.0, "r²SCAN-D4": 43.8, "LC-ωPBE-D3(BJ)": 49.6, "ωB97M-V in C-PCM": 60.3}}, "net_reaction": {"about": "That bond's reaction with the neutral reagent, between separate molecules in the continuum with no explicit water, each at 1 mol/L but for water, which is pure. Against eight measured equilibria, ωB97M-V's net reactions are 28 kJ/mol (109%) too favourable for the four in which HF replaces a borate's OH, and 6 (47%) off on average for the rest. Against the NBS tables (Wagman et al., J. Phys. Chem. Ref. Data 11, Suppl. 2, 1982), ωB97M-V in SMD hydrates a lone HF 14 kJ/mol (43%) too weakly, and a water 4 kJ/mol (16%) too strongly, which by itself makes the side with HF too high.", "smiles": "F + [OH][Zr]([OH])([OH])[O][Zr]([OH])([OH])[F] >> [OH][Zr]([OH])([F])[F] + [OH][Zr]([OH])([OH])[OH]", "free_energy_at_25_C_kJ_per_mol": {"ωB97M-V": -47.7, "PBE0-D3(BJ)": -43.3, "r²SCAN-D4": -46.4, "LC-ωPBE-D3(BJ)": -50.5, "CCSD(T)": -36.4, "ωB97M-V in C-PCM": -47.3}, "energy_without_thermal_terms_by_ωB97M-V_kJ_per_mol": -23.4}, "other_saddles_or_held_points": {"about": "These are the structures' own B3LYP-D4 energies, with no thermal terms, above the reactants' complex. None is on the paths above.", "list": [{"between": ["the products' complex", "an intermediate with the bond whole, and a new group other than water on the metal"], "is_a_saddle": true, "energy_kJ_per_mol": 8.3, "changing_bonds_ang": ["O–Zr 3.07"]}, {"between": ["intermediate 2", "an intermediate with the bond whole, and a new group other than water on the metal"], "is_a_saddle": true, "energy_kJ_per_mol": 25.0, "changing_bonds_ang": ["O–H 1.16", "O–H 1.27"]}, {"between": ["intermediate 2", "a side reaction's product"], "is_a_saddle": true, "energy_kJ_per_mol": 41.1, "changing_bonds_ang": ["Zr–F 2.94"]}, {"between": ["the reactants' complex", "an intermediate with the bond whole, and a new group other than water on the metal"], "is_a_saddle": true, "energy_kJ_per_mol": 59.2, "changing_bonds_ang": ["O–H 1.32", "Zr–F 2.57", "F–H 1.06"]}]}, "starts_in_the_search": 10488, "series": ["M(OH)₂F–OM(OH)₃, in which what changes is the element M", "Zr(OH)₂F–OZr(OH)₃ with each etchant"], "structures_ang": {"the separate cluster": ["O -1.577 0.491 2.424", "Zr -0.079 -0.355 1.436", "O 1.293 -1.060 2.689", "O -0.789 -1.814 0.250", "O 0.765 0.871 0.144", "Zr 0.902 0.878 -1.814", "O 0.006 -0.820 -2.263", "O -0.091 2.435 -2.547", "F 2.786 0.893 -2.419", "H -2.021 1.339 2.286", "H 1.178 -1.273 3.626", "H -0.999 -2.724 0.506", "H -0.352 -1.340 -1.506", "H -1.022 2.478 -2.811"], "the reactants' complex": ["O -1.152 -1.059 2.580", "Zr -1.167 0.572 1.415", "O 0.593 1.330 2.037", "O -2.716 1.554 2.155", "O -0.836 -0.617 -0.281", "Zr 1.120 -1.608 -0.712", "O 1.008 -2.232 1.162", "O 0.867 -0.397 -2.648", "F 3.026 -2.054 -1.088", "F 0.767 2.005 -1.877", "O 0.288 -3.105 -1.728", "O 1.957 0.463 -0.165", "O -1.147 2.149 -0.240", "H -1.540 -1.304 3.430", "H 0.968 1.072 2.893", "H -3.572 1.771 1.758", "H 0.304 -2.005 1.806", "H 0.162 -0.678 -3.252", "H -1.324 -0.386 -1.088", "H 0.086 -3.213 -2.667", "H 0.755 0.596 -2.489", "H 1.627 1.167 -0.792", "H 1.637 0.770 0.723", "H -1.314 3.075 -0.007", "H -0.395 2.135 -0.924"], "saddle 1": ["O 2.228 1.014 -1.991", "Zr 0.663 1.354 -0.777", "O 1.126 3.206 -0.238", "O -0.578 2.339 -2.509", "O 1.123 0.262 0.806", "Zr 0.693 -1.427 1.705", "O -0.366 -2.177 0.096", "O 2.292 -2.609 1.607", "F 1.039 -0.837 3.599", "F -2.032 0.013 2.003", "O -1.205 -2.168 2.741", "O -1.431 1.420 0.067", "O -0.303 -0.450 -1.801", "H 2.426 0.204 -2.480", "H 0.953 4.124 -0.481", "H -0.160 3.085 -2.971", "H -1.118 -2.784 0.134", "H 2.570 -3.066 0.800", "H 0.168 -0.812 -2.567", "H -1.750 -1.327 2.535", "H -1.136 -2.223 3.708", "H -2.194 1.489 -0.525", "H -1.699 0.823 0.859", "H -0.927 1.756 -3.203", "H -0.382 -1.207 -1.118"], "intermediate 1": ["O -0.083 1.668 0.581", "Zr 0.408 -0.275 1.139", "O 2.201 -0.355 0.136", "O 0.613 -1.776 2.481", "O -0.548 -1.154 -0.343", "Zr -0.877 -0.924 -2.302", "O 1.430 -0.609 -2.349", "O -2.882 -1.020 -2.328", "F -0.665 -0.169 -4.180", "F -0.512 -2.801 -2.892", "O -0.929 1.311 -1.825", "O -1.513 0.098 2.432", "O 1.499 0.957 2.854", "H -0.483 2.352 1.136", "H 1.813 0.047 -2.951", "H 0.443 -1.787 3.433", "H 3.001 0.125 0.390", "H -3.489 -1.050 -1.576", "H 2.155 0.504 3.408", "H -0.523 1.933 -2.447", "H -0.614 1.563 -0.889", "H -1.961 -0.665 2.831", "H -2.210 0.668 2.069", "H 1.846 -0.464 -1.441", "H 1.882 1.822 2.635"], "saddle 2": ["O 0.735 2.775 -0.060", "Zr -0.869 1.395 0.022", "O -2.150 2.915 -0.024", "O -0.840 -1.918 1.654", "O 0.703 0.012 0.174", "Zr 0.927 -1.998 0.158", "O -0.690 -1.977 -1.453", "O -1.653 0.550 1.713", "F 2.104 -2.164 1.763", "F 0.409 -3.958 0.162", "O 2.376 -2.104 -1.216", "O -1.501 0.471 -1.682", "O 2.685 1.420 0.317", "H 0.620 3.724 0.087", "H -2.544 3.792 0.009", "H -1.258 -1.004 1.748", "H -1.414 -2.620 -1.402", "H -1.100 -1.068 -1.621", "H 1.939 2.220 0.134", "H 1.901 0.639 0.260", "H 2.762 -1.430 -1.792", "H -2.324 0.717 -2.129", "H -2.506 0.832 2.073", "H -1.561 -2.561 1.577", "H 3.248 1.338 -0.470"], "intermediate 2": ["O 0.146 1.027 -2.079", "Zr -0.017 -0.893 -1.415", "O 1.332 -1.725 -2.637", "O -0.237 -2.915 -0.239", "O -0.981 -0.119 0.379", "Zr -0.729 1.517 1.793", "O -0.232 2.717 -0.137", "O 1.298 1.058 1.737", "F -2.610 2.140 1.401", "F -0.338 3.252 2.726", "O -1.257 0.411 3.375", "O 1.715 -0.796 0.039", "O -1.691 -1.491 -2.304", "H -0.079 2.124 -0.942", "H 2.280 -1.899 -2.562", "H 0.521 -3.190 0.302", "H -0.879 3.386 -0.408", "H 2.006 1.716 1.785", "H -1.739 -0.672 0.626", "H -0.730 -0.215 3.889", "H 0.789 1.304 -2.748", "H 2.609 -0.764 -0.334", "H 1.636 -0.048 0.738", "H -0.501 -3.699 -0.748", "H -2.312 -2.227 -2.236"], "saddle 3": ["O 3.232 0.888 0.031", "Zr 1.495 -0.395 0.966", "O 2.581 -2.054 0.727", "O 1.068 -0.582 -1.251", "O -0.285 -1.134 1.483", "Zr -2.762 -0.260 -0.383", "O -2.065 1.557 0.321", "O -4.416 -0.014 -1.449", "F -2.153 -2.178 -0.301", "F -3.698 -0.521 1.385", "O -1.345 -0.028 -1.898", "O 0.489 1.570 0.524", "O 2.186 0.216 2.720", "H 4.091 0.844 0.482", "H 2.678 -2.643 -0.034", "H 0.105 -0.374 -1.544", "H -2.465 1.929 1.121", "H -4.445 0.168 -2.400", "H -0.762 -1.838 1.013", "H -1.298 0.828 -2.351", "H 3.419 0.749 -0.912", "H 0.861 2.167 -0.142", "H -0.531 1.601 0.435", "H 1.321 -1.418 -1.672", "H 2.701 0.922 3.129"], "the products' complex": ["O -1.028 3.016 2.138", "Zr -0.488 2.229 0.438", "O 1.356 1.535 1.001", "O -0.683 3.858 -0.728", "O -1.933 0.782 0.329", "Zr 0.819 -2.538 -0.354", "O 0.073 -3.736 -1.751", "O 1.133 -1.049 1.314", "F 0.287 -3.610 1.272", "F 2.658 -3.300 -0.312", "O 1.479 -0.932 -1.499", "O -1.222 -1.587 -0.410", "O 0.191 1.280 -1.514", "H -1.301 3.386 2.983", "H 1.804 1.930 1.765", "H -1.062 4.680 -0.385", "H -0.788 -3.917 -2.150", "H 1.252 -0.051 1.201", "H -2.643 0.768 0.988", "H 2.417 -0.690 -1.518", "H 0.744 -1.201 2.188", "H -1.499 -0.657 -0.101", "H -1.840 -1.857 -1.105", "H 0.695 0.386 -1.524", "H -0.420 1.275 -2.266"], "saddle 4": ["O 1.683 1.218 -1.324", "Zr -0.304 1.534 -0.932", "O -0.296 3.319 -0.041", "O -1.029 2.102 -2.673", "O 0.059 0.632 1.059", "Zr 0.569 -1.310 1.717", "O 2.185 -0.850 0.196", "O 0.114 -3.058 0.900", "F -0.856 -1.155 3.100", "F -2.029 -1.560 0.183", "O 2.011 -1.721 3.001", "O -2.386 0.884 -0.263", "O -0.455 -0.695 -1.595", "H 2.007 1.131 -2.233", "H 0.023 3.567 0.838", "H -1.580 1.923 -3.444", "H 2.731 -1.538 -0.212", "H -0.748 -3.001 0.444", "H 0.385 -1.179 -1.583", "H 2.098 -0.076 -0.450", "H 2.619 -1.099 3.425", "H -2.383 -0.102 -0.006", "H -3.108 1.009 -0.900", "H -0.235 1.221 1.772", "H -1.076 -1.196 -0.979"]}, "run_times": ["search by a learned potential (OrbMol-v2) plus a model of solvation (25 atoms): 606 s on 32 vCPUs (AMD EPYC).", "convergence of saddles, with the descents to their ends, by B3LYP-D4 in C-PCM water, in PySCF, 12 runs (25 atoms): 587 to 3,659 s each on 16 vCPUs (AMD EPYC, Intel Xeon).", "relaxation of the lowest candidates by B3LYP-D4 in C-PCM water, in PySCF, 6 runs (25 atoms): 426 to 844 s each on 16 vCPUs (AMD EPYC, Intel Xeon).", "search by a learned potential (OrbMol-v2) plus a model of solvation, 5 runs (11 to 25 atoms): 125 to 2,326 s each on 16 vCPUs (AMD EPYC, Intel Xeon).", "vibrations by B3LYP-D4 in C-PCM water, in PySCF, 9 runs (25 atoms): 565 to 942 s each on 32 vCPUs (AMD EPYC, Intel Xeon).", "def2-TZVPD single points in PySCF, in four functionals in SMD water, and in ωB97M-V also in C-PCM and a vacuum, 17 runs (25 atoms): 597 to 904 s each on 8 vCPUs (AMD EPYC, Intel Xeon).", "relaxation of the lowest candidates by B3LYP-D4 in C-PCM water, in PySCF (14 atoms): 318 s on 8 vCPUs (AMD EPYC).", "vibrations by B3LYP-D4 in C-PCM water, in PySCF (14 atoms): 201 s on 16 vCPUs (AMD EPYC).", "relaxation of the lowest candidates by B3LYP-D4 in C-PCM water, in PySCF, 8 runs (2 to 11 atoms): 12 to 284 s each on 4 vCPUs (AMD EPYC, Intel Xeon).", "vibrations by B3LYP-D4 in C-PCM water, in PySCF, 5 runs (2 to 11 atoms): 7 to 128 s each on 4 vCPUs (AMD EPYC, Intel Xeon).", "def2-TZVPD single points in PySCF, in four functionals in SMD water, and in ωB97M-V also in C-PCM and a vacuum, 6 runs (2 to 14 atoms): 11 to 494 s each on 4 vCPUs (AMD EPYC, Intel Xeon).", "search by a learned potential (OrbMol-v2) plus a model of solvation, 3 runs (2 to 9 atoms): 11 to 228 s each on 4 vCPUs (AMD EPYC)."]}